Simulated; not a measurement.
{"formula": "MgHfIrCu", "space_group": "F-43m", "property": "relaxed structure and formation energy", "method": {"name": "r²SCAN", "program": "dft", "known_error": "On alloys and other crystals with few anions or none in our tests, it missed measured formation enthalpies by 0.05 eV per atom and volumes by 1.5% on average. Its competing phases and elements may have used any of our builds. Put on one zero, their energies agreed within 0.13 meV per atom in nine of ten, but about one magnetic run in fifty ended in another state."}, "notes": ["A learned potential took the relaxation's first steps, and DFT finished it. No distortion of lower symmetry was looked for, except any that an order of spins or orbitals brings, so the crystal may be unstable against one.", "The values with spin–orbit coupling rest on a further run, with no atom moved. All the others leave it out.", "The hull is built from a list of measured and predicted phases of these elements, in the same method. Most of those were relaxed by a learned potential and then loosely by DFT, which in a few left the potential's cell as it was.", "In our tests the cohesive energies of 22 transition metals missed by 0.4 eV per atom on average, and a compound carries its elements' errors in proportion.", "The states at the Fermi level are averaged over about 0.1 eV.", "Our list of phases has no other structure of this formula, so none was compared."], "structure": {"cell": {"a": 6.347}, "sites": [["Mg", "4a", 0, 0, 0], ["Hf", "4b", 0.5, 0.5, 0.5], ["Ir", "4c", 0.25, 0.25, 0.25], ["Cu", "4d", 0.75, 0.75, 0.75]], "relaxed_in": "r²SCAN", "before_relaxation": {"source": "a calculated one from the Alexandria database", "space_group": "F-43m", "cell": {"a": 6.39}, "sites": [["Mg", "4a", 0, 0, 0], ["Hf", "4b", 0.5, 0.5, 0.5], ["Ir", "4c", 0.25, 0.25, 0.25], ["Cu", "4d", 0.75, 0.75, 0.75]]}}, "values": {"formation_energy_eV_per_atom": -0.522, "energy_above_hull_meV_per_atom": 59, "cohesive_energy_eV_per_atom": 5.3, "band_gap_eV": 0.0, "states_at_fermi_level_per_eV_per_atom": 0.59, "unenhanced_sommerfeld_coefficient_mJ_per_K2_per_mol_of_atoms": 1.39, "density_g_per_cm3": 11.91, "volume_Å3_per_atom": 15.98, "magnetic_order": "none", "formation_energy_with_spin_orbit_eV_per_atom": -0.52, "band_gap_with_spin_orbit_eV": 0.0, "states_at_fermi_level_with_spin_orbit_per_eV_per_atom": 0.54, "dimensions_of_bonding": 3, "is_polar": false, "nearest_neighbours_Å": {"Hf–Ir": 2.75, "Mg–Cu": 2.75}, "neighbours": {"Mg": "4 Cu at 2.75 Å, 4 Ir at 2.75 Å and 6 Hf at 3.17 Å", "Hf": "4 Ir at 2.75 Å, 4 Cu at 2.75 Å and 6 Mg at 3.17 Å", "Ir": "4 Hf at 2.75 Å, 4 Mg at 2.75 Å and 6 Cu at 3.17 Å", "Cu": "4 Mg at 2.75 Å, 4 Hf at 2.75 Å and 6 Ir at 3.17 Å"}, "lowest_mixture_of_other_formulas": [{"formula": "HfIr", "space_group": "Cmcm", "share_of_atoms": 0.5, "formation_energy_eV_per_atom": -1.053, "structure_is_by_analogy": true}, {"formula": "MgCu2", "space_group": "Fd-3m", "share_of_atoms": 0.25, "formation_energy_eV_per_atom": -0.126, "structure_is_from": "the Materials Project"}, {"formula": "Mg2Cu", "space_group": "Fddd", "share_of_atoms": 0.25, "formation_energy_eV_per_atom": -0.095, "structure_is_from": "the Materials Project"}], "energy_above_that_mixture_meV_per_atom": 59}, "notes_on_the_results": {"notes": ["The formation energy is relative to hcp Mg, hcp Hf, fcc Ir and fcc Cu.", "No lower state came from starting with parallel or opposed spins."]}, "run_times": {"relaxation_and_ground_state": ["The learned potential PET-MAD, first guess at the structure, which DFT may not use (4 atoms): 11 s on 4 vCPUs (AMD EPYC).", "r²SCAN single point, 7 runs: from 6 s (4 atoms, 5×5×5 k-mesh, spin-polarised) to 22 s (8 atoms, 256 k-points, spin-polarised, light settings) on 4 vCPUs (AMD EPYC), summing to 82 s.", "r²SCAN relaxation, 2 runs (4 atoms): 11 s (9×9×9 k-mesh, 5 steps) and 21 s (15×15×15 k-mesh, 4 steps) on 4 vCPUs (AMD EPYC).", "r²SCAN single point with band energies (4 atoms, 9×9×9 k-mesh, bands at 132 k-points): 14 s on 4 vCPUs (AMD EPYC).", "r²SCAN single point with density of states (4 atoms, 13×13×13 k-mesh): 11 s on 4 vCPUs (AMD EPYC).", "r²SCAN+SOC single point with density of states (4 atoms, 13×13×13 k-mesh): 12 s on 16 vCPUs (AMD EPYC).", "Together these used 13 vCPU-minutes."]}}